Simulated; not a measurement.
{"formula": "Cu8Zn2Ga", "space_group": "Immm", "property": "relaxed structure and formation energy", "method": {"name": "r²SCAN", "program": "dft", "known_error": "On alloys and other crystals with few anions or none in our tests, it missed measured formation enthalpies by 0.05 eV per atom and volumes by 1.5% on average. Its competing phases and elements may have used any of our builds. Put on one zero, their energies agreed within 0.13 meV per atom in nine of ten, but about one magnetic run in fifty ended in another state."}, "notes": ["The hull is built from a list of measured and predicted phases of these elements, in the same method. Most of those were relaxed by a learned potential and then loosely by DFT, which in a few left the potential's cell as it was.", "In our tests the cohesive energies of 22 transition metals missed by 0.4 eV per atom on average, and a compound carries its elements' errors in proportion.", "The states at the Fermi level are averaged over about 0.1 eV.", "A label such as Cu1 counts that element's sites, in the structure's order.", "The formation energy is relative to fcc Cu, hcp Zn and α-Ga.", "Our list of phases has no other structure of this formula, so none was compared."], "structure": {"cell": {"a": 3.546, "b": 7.502, "c": 10.511}, "sites": [["Cu", "4g", 0, 0.239, 0], ["Cu", "4i", 0, 0, 0.1755], ["Cu", "8l", 0, 0.2527, 0.3323], ["Zn", "4j", 0.5, 0, 0.3546], ["Ga", "2b", 0, 0.5, 0.5]], "relaxed_in": "r²SCAN", "before_relaxation": {"source": "a calculated one from the Alexandria database", "space_group": "Immm", "cell": {"a": 3.369, "b": 7.804, "c": 11.056}, "sites": [["Cu", "4g", 0, 0.2413, 0], ["Cu", "4i", 0, 0, 0.1775], ["Cu", "8l", 0, 0.2523, 0.3323], ["Zn", "4j", 0.5, 0, 0.3608], ["Ga", "2b", 0, 0.5, 0.5]]}}, "values": {"formation_energy_eV_per_atom": -0.01, "energy_above_hull_meV_per_atom": 81, "cohesive_energy_eV_per_atom": 3.37, "band_gap_eV": 0.0, "states_at_fermi_level_per_eV_per_atom": 0.31, "unenhanced_sommerfeld_coefficient_mJ_per_K2_per_mol_of_atoms": 0.74, "density_g_per_cm3": 8.42, "volume_Å3_per_atom": 12.71, "magnetic_order": "none", "dimensions_of_bonding": 3, "is_polar": false, "nearest_neighbours_Å": {"Cu–Cu": 2.48, "Cu–Zn": 2.48, "Cu–Ga": 2.52}, "neighbours": {"Cu1": "2 Zn at 2.48 Å, 6 Cu (4 at 2.50 and 2 at 2.57 Å) and 2 Ga at 2.52 Å", "Cu2": "8 Cu (2 at 2.51 and 6 at 2.57 Å), 2 Ga at 2.56 Å and 2 Zn at 2.59 Å [cuboctahedron]", "Cu3": "7 Cu at 2.48 to 2.57 Å, 1 Ga at 2.56 Å and 3 Zn (2 at 2.61 and 1 at 2.70 Å)", "Zn": "10 Cu at 2.48 to 2.70 Å and 1 Zn at 3.06 Å", "Ga": "12 Cu (4 at 2.52 and 8 at 2.56 Å) [cuboctahedron]"}, "shortest_distances_of_other_pairs_Å": {"Ga–Ga": 3.55, "Zn–Ga": 3.73}, "lowest_mixture_of_other_formulas": [{"formula": "Cu6ZnGa", "space_group": "P-6m2", "share_of_atoms": 0.727, "formation_energy_eV_per_atom": -0.092, "structure_is_from": "OQMD"}, {"formula": "Cu3Zn", "space_group": "Pm-3m", "share_of_atoms": 0.21, "formation_energy_eV_per_atom": -0.076, "structure_is_by_analogy": true}, {"formula": "Cu5Zn8", "space_group": "I-43m", "share_of_atoms": 0.062, "formation_energy_eV_per_atom": -0.126, "structure_is_from": "the Materials Project"}], "energy_above_that_mixture_meV_per_atom": 81}, "notes_on_the_results": {"notes": ["DFT reaches this structure both by itself and after a learned potential has taken the relaxation's first steps. No distortion of lower symmetry was looked for, except any that an order of spins or orbitals brings, so the crystal may be unstable against one.", "No lower state came from starting with parallel spins."]}, "run_times": {"relaxation_and_ground_state": ["The learned potential PET-MAD, first guess at the structure, which DFT may not use (11 atoms): 15 s on 4 vCPUs (Intel Xeon).", "r²SCAN single point, 6 runs (11 atoms): from 13 s (288 k-points, light settings) to 29 s (675 k-points) on 4 vCPUs (Intel Xeon), summing to 1.9 min.", "r²SCAN relaxation, 3 runs (11 atoms): from 25 s (288 k-points, 11 steps) to 28 s (675 k-points, 7 steps) on 16 vCPUs (Intel Xeon), summing to 80 s.", "r²SCAN relaxation (11 atoms, 135 k-points, 6 steps): 22 s on 4 vCPUs (Intel Xeon).", "r²SCAN single point with band energies (11 atoms, 324 k-points, bands at 262 k-points): 8 s on 16 vCPUs (AMD EPYC).", "Together these used 34 vCPU-minutes."]}}